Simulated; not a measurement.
{"material": "amorphous Zr₉₀Ba₁₀ oxynitride with 40% N", "nominal_atomic_percent": {"Ba": 3.87, "N": 24.52, "O": 36.77, "Zr": 34.84}, "how_its_cells_were_made": "The learned potential PET-MAD-S 1.6 cooled 6 melts of about 98 atoms (starting temperature 3900 to 4500 K) at 86 to 260 K/ps, with its pressure corrected to DFT's, to 45% of their starting temperature, and then to 300 K in a few ps. VASP, in r²SCAN+rVV10 without spin, then relaxed each glass's atoms and volume at 0 K. Springs kept the hot anions from pairing. So fast a quench leaves more disorder than a real glass has, and the composition may really crystallise or unmix.", "cell": "Number 4 of 6. One cell's values scatter about the glass's.", "atoms_in_the_cell": {"Ba": 3, "N": 24, "O": 37, "Zr": 35}, "structure": {"method": "A learned potential's quench, last relaxed in r²SCAN+rVV10 by our DFT code.", "cubic_cell_side_angstrom": 10.999, "positions_angstrom": {"Ba": [[7.79, 0.08, 7.42], [0.65, 4.49, 1.34], [2.47, 10.58, 10.63]], "N": [[7.53, 1.82, 3.78], [10.87, 9.63, 0.72], [4.16, 4.57, 8.55], [0.65, 6.88, 0.23], [5.91, 5.84, 0.65], [5.49, 7.7, 2.99], [1.03, 0.71, 3.41], [4.03, 2.85, 6.27], [3.62, 0.13, 3.98], [8.73, 9.77, 3.36], [9.98, 1.83, 6.17], [9.93, 3.55, 3.81], [6.22, 7.87, 8.92], [9.39, 0.99, 1.56], [4.62, 2.6, 3.39], [10.17, 4.08, 8.16], [0.29, 8.03, 8.81], [3.13, 8.54, 1.44], [0.5, 8.88, 3.73], [9.19, 6.76, 2.37], [6.77, 2.66, 9.0], [7.5, 4.62, 2.68], [8.44, 4.96, 6.12], [10.59, 6.58, 5.14]], "O": [[3.99, 1.61, 9.31], [1.31, 6.11, 7.3], [9.01, 3.93, 0.44], [8.89, 7.54, 7.15], [7.82, 7.41, 4.67], [1.58, 8.72, 6.2], [8.82, 9.57, 9.57], [4.97, 0.02, 6.69], [7.51, 0.26, 10.84], [6.78, 2.19, 1.29], [1.95, 6.4, 2.91], [5.57, 8.14, 6.35], [3.34, 5.79, 10.99], [1.97, 3.23, 3.27], [10.04, 9.87, 6.42], [1.49, 3.69, 5.71], [6.13, 10.56, 3.8], [1.61, 4.65, 9.5], [3.59, 7.61, 9.02], [6.83, 5.27, 8.56], [3.34, 8.38, 4.41], [4.45, 5.24, 3.22], [6.35, 9.62, 1.44], [4.22, 0.32, 1.34], [4.72, 3.2, 0.3], [5.77, 5.46, 6.02], [2.07, 2.24, 0.58], [6.7, 2.21, 6.26], [3.18, 5.8, 5.51], [2.81, 10.15, 8.15], [1.92, 2.53, 8.26], [5.48, 10.43, 9.41], [9.04, 6.05, 9.99], [7.98, 7.92, 0.52], [9.37, 1.92, 9.42], [1.61, 0.64, 6.23], [0.21, 0.24, 9.05]], "Zr": [[8.94, 5.59, 4.07], [10.86, 2.18, 8.01], [0.46, 2.32, 4.66], [4.52, 9.66, 2.7], [2.98, 1.52, 2.49], [1.19, 8.0, 1.85], [5.69, 3.86, 2.03], [1.81, 6.67, 9.54], [10.01, 7.89, 10.43], [8.56, 3.94, 9.38], [8.68, 2.89, 2.26], [1.96, 10.24, 4.71], [5.13, 6.12, 9.69], [4.69, 9.11, 8.0], [9.62, 0.22, 10.58], [5.49, 1.24, 4.76], [2.4, 4.41, 7.4], [1.6, 7.07, 5.0], [7.55, 8.19, 2.67], [3.34, 1.1, 7.36], [7.4, 0.31, 2.3], [10.51, 10.52, 2.55], [3.07, 3.28, 10.15], [5.86, 1.57, 10.39], [5.75, 3.75, 7.41], [7.07, 6.75, 7.07], [4.07, 6.65, 1.74], [8.45, 2.92, 5.42], [10.17, 5.96, 7.13], [0.63, 9.68, 7.71], [8.05, 5.81, 0.9], [9.66, 8.54, 4.98], [4.87, 6.98, 4.82], [6.92, 9.25, 10.4], [3.4, 3.92, 4.52]]}}, "density": {"method": "The volume that VASP's r²SCAN+rVV10 gave after the learned potential's quench.", "known_error": "It was 4% from the measured density (root mean square) in 45 oxide glasses and dense films.", "g_per_cm3": 5.66}, "thermal_conductivity": {"method": "Calculated by the harmonic theory of Allen and Feldman, in r²SCAN+rVV10 without spin, by our plane-wave PAW DFT code. That relaxed the cell's atoms again at its volume, to 0.003 eV/Å, and found its force constants by perturbation theory, at 500 eV and Γ. They were interpolated to 4×4×4 wavevectors, with the long-ranged forces of the Born charges. A mode's diffusivity sums its couplings to the others by the heat flux, and we gave that sum's delta function a Gaussian's standard deviation of 1.1 meV, which is four spacings of the lower half of the modes. The modes have Bose–Einstein statistics, and the structure is frozen at every temperature. Anharmonicity, the long free paths of sound waves, any electrons' heat and a film's interfaces are left out.", "known_error": "It usually reads low, and it failed its check on films. For about 55 bulk oxide glasses at room temperature, it gave a median 0.8 of the measured value, and 0.65 to 1.1 for eight in ten. About a quarter of those were measured as diffusivities, which we multiplied by our own heat capacities. For 19 oxide and nitride films the median was 0.8 too, but that range was 0.5 to 1.6, and it predicted the changes between one laboratory's films no better than assuming none. In–Zn and In–Ga–Zn oxides read 0.45 to 0.75, and no oxide of Hf or Zr could be checked. Other temperatures are nearly unchecked, and the cold values can be much lower still, as Si₃N₄'s was at 100 K.", "at_300_k_w_per_m_k": 0.964, "along_x_y_and_z_at_300_k_w_per_m_k": [0.923, 1.03, 0.942], "by_temperature_w_per_m_k": {"100 K": 0.462, "150 K": 0.656, "200 K": 0.796, "250 K": 0.895, "300 K": 0.964, "400 K": 1.05, "500 K": 1.1, "600 K": 1.12}}, "dielectric_response": {"method": "Perturbation theory in r²SCAN+rVV10 by our DFT code, on a shifted 2×2×2 mesh, with the ions' part from the harmonic modes at Γ. One soft mode can dominate that part in a cell.", "known_error": "These weren't themselves checked against measurements. In 356 oxide cells both constants were a median 2% above those of a method in VASP, whose static constant erred by about 25% against measured oxides. That one was 1.6 to 1.8 times too high for five of nine films with much La or Zr, and only 0.4 to 0.6 of the four highest measured constants, those of Nb₂O₅, SrTa₂O₆, LaLuO₃ and a bismuth borate.", "electronic_dielectric_constant": 5.98, "static_dielectric_constant": 26.7, "mean_born_charges_e": {"Ba": 2.87, "N": -3.39, "O": -2.71, "Zr": 4.95}}, "notes_on_the_results": {"remarks": ["1 of the 6 melts showed Bragg peaks at first, and ended amorphous only when cooled again, faster."]}, "run_times": ["r²SCAN+rVV10 relaxation, perturbation theory with a field and Allen–Feldman sums in our DFT code (99 atoms): 513 s on 16 vCPUs (AMD EPYC)."]}